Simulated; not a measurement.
{"formula": "AsS", "space_group": "Pbcn", "property": "point defect", "of": {"defect": "Cl on S's site", "site": ["S", "8d", 0.1339, 0.1153, 0.4487]}, "method": {"name": "HSE06 supercell at one k-point, with the atoms held where r²SCAN+rVV10 left them after a search in PBEsol, and corrected for its size", "program": "VASP 6.6.1, with our DFT code for the band gap and the permittivities, and pydefect 0.10.1 for the correction"}, "notes": ["Charges from +1 to −1 were calculated, in a supercell of 128 atoms whose images lie 12.8 Å apart. There, at one mean-value k-point, away from Γ, VASP relaxed 14 defect structures with PBEsol, and then, with r²SCAN+rVV10, the best at each charge that the defect held. A relaxation stops, often at its first step in the second functional, once it is predicted to gain under 4 meV more in the first or 8 meV in the second, and that gain is counted. One that runs out of steps may have up to 50 meV left. The size correction (after Kumagai and Oba) uses a static permittivity of 8.9 to 16.7 by axis. Of three sites it is on the one that is lowest at a charge of +1, by 0.08 and 0.09 eV in PBEsol. Its other charges were started only there, and on another site its levels may differ. Of the four sites that S has, only three were calculated.", "Only the nearest neighbours are listed, so longer bonds may be left out."], "caution": "The crystal's structure or ground state is in some doubt; see the notes after the results.", "structure": {"cell": {"a": 7.481, "b": 10.343, "c": 18.463}, "sites": [["As", "8d", 0.1215, 0.1419, 0.202], ["As", "8d", 0.1283, 0.3723, 0.7936], ["As", "8d", 0.13, 0.0904, 0.9069], ["As", "8d", 0.1363, 0.393, 0.0338], ["S", "8d", 0.1124, 0.3903, 0.5431], ["S", "8d", 0.1161, 0.0672, 0.666], ["S", "8d", 0.1339, 0.1153, 0.4487], ["S", "8d", 0.1354, 0.4175, 0.3257]], "relaxed_in": "r²SCAN+rVV10", "starting_structure": "a calculated one from the Open Quantum Materials Database"}, "values": {"host_band_gap_eV": 1.21, "stable_charges": [1, -1], "transition_levels": [{"charges": "+1/-1", "above_valence_band_eV": 0.92, "below_conduction_band_eV": 0.29}]}, "ground_state": {"method": "r²SCAN+rVV10", "program": "our DFT code", "energy_above_hull_meV_per_atom": 24, "magnetic_order": "none"}, "notes_on_the_results": {"notes": ["VASP then ran HSE06 on three of the defect's structures and on the perfect cell, with the atoms held. Those are the states that were stable in r²SCAN or might become so, and the hybrid hasn't tested any other charge. The valence-band top is the perfect cell's highest level, moved by r²SCAN's step from its k-point to the true top, and the gap of 1.2 eV is HSE06's by our DFT code.", "As the Fermi level rises through the gap, the defect's charge goes from +1 to −1. (+1/−1) lies 0.92 eV above the valence-band top and 0.29 eV below the conduction-band bottom. It takes more than one electron at once (negative U), and there the charge 0 lies 0.14 eV higher.", "Counting from the valence-band top, the study from r²SCAN+rVV10's energies, in the same gap, has (+1/−1) at 0.90 eV.", "At a charge of +1, it has 1 As at 2.28 Å, where S had 2 As at 2.26 to 2.33 Å (of which 1 As is now 3.14 Å away), and one As atom has moved 0.7 Å away from the defect's site. At a charge of −1, it has 3 As at 2.49 to 2.94 Å and 1 S at 3.04 Å, where S had 2 As at 2.26 to 2.33 Å (of which 1 As is now 3.30 Å away), and lies 1.0 Å off the site, and one As atom has moved 1.3 Å off its site.", "The remaining notes are on the crystal's structure and ground state.", "The crystal lies 24 meV per atom above another structure of this formula, a measured one (COD 4102905) in space group P2_1/c, made of separate As₄S₄ molecules.", "At its size, the gap in r²SCAN+rVV10 is typically 20 to 40% too narrow, by our tests, and can be under half the real one."], "on_the_method": {"known_error": "Twenty donors' levels were 0.13 eV from measured ones on average, but the eight deeper than 0.1 eV were 0.3 off and the worst 1.2."}}, "run_times": {"this_property": ["Our DFT code, r²SCAN single point, 2 runs (64 atoms): 16 s (8 k-points) and 33 s (30 k-points) on 16 vCPUs (AMD EPYC).", "Our DFT code, r²SCAN single point with band energies, 5 runs (64 atoms): from 25 s (24 k-points, bands at 4 k-points) to 57 s (24 k-points, bands at 36 k-points) on 16 vCPUs (AMD EPYC), summing to 2.8 min.", "Our DFT code, HSE06 single point with band energies (64 atoms, 4 k-points, bands at 1 k-point): 9.2 min on 32 vCPUs (AMD EPYC).", "Our DFT code, r²SCAN DFPT Γ-point phonons, permittivity and Born charges with their ground state (64 atoms, 30 k-points, further k-points of its own for the field's response): 17 min on 16 vCPUs (AMD EPYC).", "pydefect, finite-size charge corrections, 15 runs: 2 to 4 s each on 4 vCPUs (AMD EPYC), summing to 48 s.", "Its runs, timed or not, include those on the perfect crystal, and the semilocal search for the defect's structures."]}}